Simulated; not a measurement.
{"material": "VSb₂ on 4H-SiC(000-1)", "family": "contacts to silicon carbide", "design": {"semiconductor": "4H-SiC", "face": "(000-1)", "contact": "VSb2"}, "name": "VSb₂ on 4H-SiC(000-1)", "semiconductor": "4H-SiC", "semiconductor_face": "(000-1)", "contact": "VSb2", "contact_structure": "relaxed from COD 8100157", "contact_space_group": "I4/mcm", "spin": "none, so any magnetic order is left out", "terminating_element": null, "segregated_element": null, "method": "Periodic cells of alternating semiconductor and contact, each with two interfaces and its own orientation of the contact, which takes the strain. The learned potential PET-MAD chose each cell's endings and arrangement. Our DFT code then relaxed all but the semiconductor's middle in r²SCAN (PAW, 480 eV). A barrier joins r²SCAN's Fermi level to the bulk's HSE06 band edges through the electrostatic potential in that middle, with spin–orbit coupling in the valence edge. It is the named face's, and the interface energy is the mean of that face's and the opposite one's. The interface energy is against the bulk semiconductor and the strained contact, whose strain energy is the learned potential's, at the chemical potentials given, which are in the middle of any range that is left free, and against the pure element for any added atoms. That with no reservoir has each cell at the potentials that favour it least, of those that the two crystals allow. A relaxation has settled once its forces are under 0.12 eV/Å and the next step promises under 0.03 eV, or once they are under 0.35 eV/Å and two steps have gained under 0.03 eV.", "check_against_measurements": {"summary": "This method failed its comparison with measurements on such contacts. Against 8 published barriers of cleanly laid or reacted contacts on bare 6H-SiC, it was 0.39 eV off (root mean square), and 0.18 eV too high on average. Seven more, on oxygen-covered 3C-SiC, were 0.71 eV too low. Over all 15, the difference between two contacts was 0.51 eV off, which is worse than the 0.41 eV of predicting none, and had the right sign in only 12 of 23 pairs that differ by 0.2 eV or more. Most compounds, and interface energies, are unchecked. The calculated gaps are 0.11 to 0.14 eV under the measured ones in Hara's thesis (Kyoto University). So these values are this method's, and aren't known to be a real contact's.", "properties": {}}, "notes": ["on this polar face the barrier is rough, as the potential's slope in the semiconductor's middle is followed in a straight line to the face", "every interface is clean and at 0 K; the search lets the outer 3 to 4 Å of each crystal mix, which for a reactive metal can take up most or all of the contact, as that may be only 11 Å thick", "the search is short and can miss the lowest arrangement, and the barriers have no image lowering or band bending", "the k-mesh is shifted to leave out the zone's centre, so states at a band's very edge aren't sampled; a negative barrier means that the Fermi level lies in the band, and its size is rough", "VASP supplied the band edges' small steps from the k-mesh to the true extrema, and the spin–orbit shift", "the search could add or remove outer atoms, so the element that meets the contact needn't be the one that usually ends this face"], "electron_barrier_eV": 1.67, "hole_barrier_eV": 1.46, "hse06_band_gap_eV": 3.14, "interface_energy_J_per_m2": 1.82, "interface_energy_with_no_reservoir_J_per_m2": 1.99, "values_are": "means over the cells", "cells_without_a_result": 0, "barrier_standard_error_eV": 0.28, "barrier_standard_error_is": "from these cells' scatter", "chemical_potentials_against_the_elements_eV": {"Si": -0.36, "C": -0.36, "V": -0.09, "Sb": -0.04}, "cells": [{"contact_face": "(101)", "contact_strains_percent": [3.2, -1.8], "area_angstrom2": 57.4, "formula": "C63Sb23Si63V13", "electron_barrier_eV": 1.79, "hole_barrier_eV": 1.35, "interface_energy_J_per_m2": 1.78, "rough_electron_barrier_at_the_opposite_face_eV": 1.03, "k_mesh": [6, 4, 1], "largest_force_eV_per_angstrom": 0.038, "relaxation_settled": true, "thickest_mixed_layer_angstrom": 0.0, "contact_atoms": 36, "contact_atoms_over_3.6_angstrom_from_the_semiconductors": 24, "structure_from_the_learned_potential": {"lattice_angstrom": [[4.614, 2.664, 0.0], [-7.689, 7.991, 0.0], [-4.68, 1.954, 36.076]], "species": ["Sb", "Sb", "V", "V", "Sb", "Sb", "V", "Sb", "Sb", "Sb", "Sb", "Si", "Si", "Si", "Si", "Si", "Si", "Si", "C", "C", "C", "C", "C", "C", "C", "Si", "Si", "Si", "Si", "Si", "Si", "Si", "C", "C", "C", "C", "C", "C", "C", "Si", "Si", "Si", "Si", "Si", "Si", "Si", "C", "C", "C", "C", "C", "C", "C", "Si", "Si", "Si", "Si", "Si", "Si", "Si", "C", "C", "C", "C", "C", "C", "C", "Si", "Si", "Si", "Si", "Si", "Si", "Si", "C", "C", "C", "C", "C", "C", "C", "Si", "Si", "Si", "Si", "Si", "Si", "Si", "C", "C", "C", "C", "C", "C", "C", "Si", "Si", "Si", "Si", "Si", "Si", "Si", "C", "C", "C", "C", "C", "C", "C", "Si", "Si", "Si", "Si", "Si", "Si", "Si", "C", "C", "C", "C", "C", "C", "C", "Si", "Si", "Si", "Si", "Si", "Si", "Si", "C", "C", "C", "C", "C", "C", "C", "V", "V", "V", "Sb", "Sb", "V", "Sb", "Sb", "Sb", "V", "V", "Sb", "Sb", "Sb", "Sb", "V", "V", "Sb", "Sb", "Sb", "Sb", "V", "V", "Sb", "Sb"], "cartesian_positions_angstrom": [[-3.314, 8.159, -15.644], [-1.831, 2.669, -15.492], [0.701, 3.487, -15.344], [-5.178, 6.061, -15.239], [-0.656, 5.963, -14.798], [1.095, 0.897, -14.597], [-4.466, 7.857, -13.248], [-3.151, 5.474, -13.16], [3.64, 2.525, -12.82], [-1.786, 8.594, -12.79], [0.23, 3.525, -12.506], [-4.61, 7.982, -10.597], [-3.095, 5.325, -10.445], [0.03, 5.252, -10.392], [4.579, 2.661, -10.374], [-1.452, 2.696, -10.372], [1.502, 2.698, -10.326], [-1.532, 8.008, -10.322], [-1.528, 6.192, -9.848], [-3.056, 3.545, -9.841], [-6.155, 8.879, -9.84], [-4.597, 6.222, -9.791], [-3.099, 8.871, -9.775], [3.064, 3.584, -9.754], [0.006, 3.562, -9.593], [-6.15, 8.877, -7.906], [-4.606, 6.225, -7.896], [-3.086, 8.882, -7.888], [-1.539, 6.208, -7.893], [-3.071, 3.552, -7.887], [3.075, 3.566, -7.85], [0.002, 3.554, -7.77], [0.0, 7.102, -7.29], [-6.15, 7.105, -7.279], [-3.069, 7.104, -7.273], [-4.622, 9.771, -7.268], [-1.554, 4.449, -7.244], [0.008, 1.763, -7.234], [1.546, 4.458, -7.226], [0.006, 1.766, -5.34], [-6.15, 7.105, -5.367], [-4.617, 9.766, -5.359], [-0.001, 7.105, -5.366], [-3.073, 7.104, -5.363], [1.545, 4.45, -5.334], [-1.548, 4.448, -5.342], [1.543, 0.884, -4.722], [-4.613, 6.215, -4.736], [-3.075, 8.88, -4.734], [-3.081, 3.56, -4.719], [-1.536, 6.221, -4.727], [3.076, 3.549, -4.72], [-0.002, 3.554, -4.726], [1.538, 0.888, -2.832], [-4.614, 6.215, -2.832], [-3.076, 8.879, -2.832], [-3.076, 3.552, -2.832], [-1.538, 6.215, -2.832], [3.076, 3.552, -2.832], [0.0, 3.552, -2.832], [-4.614, 7.991, -2.209], [-3.076, 5.327, -2.209], [-1.538, 7.991, -2.209], [-1.538, 2.664, -2.209], [0.0, 5.327, -2.209], [0.0, 0.0, -2.209], [1.538, 2.664, -2.209], [-4.614, 7.991, -0.315], [-3.076, 5.327, -0.315], [-1.538, 7.991, -0.315], [-1.538, 2.664, -0.315], [0.0, 5.327, -0.315], [0.0, 0.0, -0.315], [1.538, 2.664, -0.315], [1.538, 0.888, 0.315], [-4.614, 6.215, 0.315], [-3.076, 8.879, 0.315], [-3.076, 3.552, 0.315], [-1.538, 6.215, 0.315], [3.076, 3.552, 0.315], [0.0, 3.552, 0.315], [1.538, 0.888, 2.203], [-4.614, 6.215, 2.203], [-3.076, 8.879, 2.203], [-3.076, 3.552, 2.203], [-1.538, 6.215, 2.203], [3.076, 3.552, 2.203], [0.0, 3.552, 2.203], [0.0, 1.776, 2.826], [-6.152, 7.103, 2.826], [-4.614, 9.767, 2.826], [0.0, 7.103, 2.826], [-3.076, 7.103, 2.826], [1.538, 4.44, 2.826], [-1.538, 4.44, 2.826], [-0.0, 1.775, 4.727], [-6.15, 7.105, 4.721], [-4.618, 9.766, 4.722], [0.001, 7.102, 4.721], [-3.072, 7.105, 4.716], [1.535, 4.44, 4.727], [-1.539, 4.435, 4.725], [1.536, 0.883, 5.36], [-4.606, 6.216, 5.344], [-3.077, 8.88, 5.346], [-3.08, 3.555, 5.364], [-1.539, 6.212, 5.351], [3.073, 3.549, 5.35], [-0.001, 3.552, 5.363], [-4.592, 6.221, 7.225], [-3.078, 8.885, 7.23], [-1.533, 6.213, 7.236], [3.064, 3.539, 7.239], [-0.002, 3.544, 7.26], [-6.159, 8.865, 7.257], [-3.08, 3.553, 7.261], [-1.518, 8.003, 7.811], [-1.549, 2.65, 7.857], [4.594, 2.651, 7.869], [1.539, 2.644, 7.87], [-4.598, 7.979, 7.862], [-0.012, 5.335, 7.888], [-3.069, 5.342, 7.898], [-1.529, 8.006, 9.674], [-1.552, 2.624, 9.754], [-4.63, 8.009, 9.762], [1.558, 2.614, 9.781], [4.561, 2.684, 9.794], [-0.035, 5.352, 9.799], [-3.058, 5.364, 9.819], [-0.017, 3.55, 10.276], [-3.066, 3.567, 10.332], [-6.175, 8.803, 10.358], [-3.042, 8.848, 10.369], [3.041, 3.555, 10.457], [-1.545, 6.312, 10.441], [-4.632, 6.233, 10.475], [-6.3, 6.965, 11.885], [-3.008, 7.22, 12.015], [-0.642, 7.577, 12.168], [0.345, 3.15, 12.373], [-3.031, 3.387, 12.556], [3.014, 3.761, 12.636], [-4.677, 9.128, 12.864], [-1.256, 5.738, 14.02], [0.513, 0.334, 14.161], [-2.559, 8.255, 14.423], [-1.117, 3.075, 14.615], [-4.468, 6.227, 14.483], [1.694, 3.64, 15.097], [-4.658, 9.317, 16.3], [-3.217, 4.09, 16.187], [-0.459, 4.695, 16.607], [-6.618, 7.36, 16.664], [-0.426, 1.878, 17.075], [-1.936, 7.2, 16.987], [1.698, 3.971, 18.439], [-4.497, 6.584, 18.288], [0.208, 6.413, 18.762], [-5.997, 9.065, 18.775], [-1.694, 4.454, 19.221], [-3.213, 9.62, 19.223]]}, "structure_relaxed_in_r2scan": {"lattice_angstrom": [[4.614, 2.664, 0.0], [-7.689, 7.991, 0.0], [-4.693, 1.716, 36.046]], "species": ["Sb", "Sb", "V", "V", "Sb", "Sb", "V", "Sb", "Sb", "Sb", "Sb", "Si", "Si", "Si", "Si", "Si", "Si", "Si", "C", "C", "C", "C", "C", "C", "C", "Si", "Si", "Si", "Si", "Si", "Si", "Si", "C", "C", "C", "C", "C", "C", "C", "Si", "Si", "Si", "Si", "Si", "Si", "Si", "C", "C", "C", "C", "C", "C", "C", "Si", "Si", "Si", "Si", "Si", "Si", "Si", "C", "C", "C", "C", "C", "C", "C", "Si", "Si", "Si", "Si", "Si", "Si", "Si", "C", "C", "C", "C", "C", "C", "C", "Si", "Si", "Si", "Si", "Si", "Si", "Si", "C", "C", "C", "C", "C", "C", "C", "Si", "Si", "Si", "Si", "Si", "Si", "Si", "C", "C", "C", "C", "C", "C", "C", "Si", "Si", "Si", "Si", "Si", "Si", "Si", "C", "C", "C", "C", "C", "C", "C", "Si", "Si", "Si", "Si", "Si", "Si", "Si", "C", "C", "C", "C", "C", "C", "C", "V", "V", "V", "Sb", "Sb", "V", "Sb", "Sb", "Sb", "V", "V", "Sb", "Sb", "Sb", "Sb", "V", "V", "Sb", "Sb", "Sb", "Sb", "V", "V", "Sb", "Sb"], "cartesian_positions_angstrom": [[-3.288, 8.209, -15.606], [-1.785, 2.739, -15.45], [0.768, 3.541, -15.251], [-5.156, 6.118, -15.217], [-0.598, 6.003, -14.736], [1.133, 0.892, -14.597], [-4.461, 7.817, -13.234], [-3.132, 5.404, -13.17], [3.646, 2.486, -12.871], [-1.81, 8.546, -12.792], [0.219, 3.542, -12.492], [-4.605, 7.977, -10.587], [-3.096, 5.328, -10.432], [0.036, 5.235, -10.38], [4.589, 2.66, -10.4], [-1.442, 2.698, -10.352], [1.494, 2.701, -10.335], [-1.526, 8.006, -10.323], [-1.521, 6.186, -9.845], [-3.05, 3.544, -9.843], [-6.152, 8.881, -9.839], [-4.599, 6.218, -9.776], [-3.092, 8.874, -9.771], [3.07, 3.578, -9.766], [0.011, 3.556, -9.571], [-6.15, 8.875, -7.912], [-4.605, 6.22, -7.893], [-3.087, 8.88, -7.893], [-1.535, 6.203, -7.893], [-3.068, 3.547, -7.886], [3.075, 3.565, -7.859], [0.002, 3.549, -7.76], [0.003, 7.096, -7.279], [-6.15, 7.103, -7.274], [-3.067, 7.102, -7.269], [-4.622, 9.771, -7.266], [-1.552, 4.446, -7.23], [0.008, 1.757, -7.224], [1.549, 4.454, -7.217], [0.005, 1.762, -5.339], [-6.15, 7.103, -5.368], [-4.616, 9.764, -5.361], [-0.001, 7.102, -5.364], [-3.073, 7.104, -5.364], [1.546, 4.448, -5.333], [-1.548, 4.447, -5.339], [1.544, 0.882, -4.721], [-4.612, 6.214, -4.735], [-3.075, 8.879, -4.734], [-3.08, 3.557, -4.716], [-1.537, 6.221, -4.724], [3.076, 3.546, -4.717], [-0.001, 3.551, -4.725], [1.538, 0.888, -2.832], [-4.614, 6.215, -2.832], [-3.076, 8.879, -2.832], [-3.076, 3.552, -2.832], [-1.538, 6.215, -2.832], [3.076, 3.552, -2.832], [0.0, 3.552, -2.832], [-4.614, 7.991, -2.209], [-3.076, 5.327, -2.209], [-1.538, 7.991, -2.209], [-1.538, 2.664, -2.209], [0.0, 5.327, -2.209], [0.0, 0.0, -2.209], [1.538, 2.664, -2.209], [-4.614, 7.991, -0.315], [-3.076, 5.327, -0.315], [-1.538, 7.991, -0.315], [-1.538, 2.664, -0.315], [0.0, 5.327, -0.315], [0.0, 0.0, -0.315], [1.538, 2.664, -0.315], [1.538, 0.888, 0.315], [-4.614, 6.215, 0.315], [-3.076, 8.879, 0.315], [-3.076, 3.552, 0.315], [-1.538, 6.215, 0.315], [3.076, 3.552, 0.315], [0.0, 3.552, 0.315], [1.538, 0.888, 2.203], [-4.614, 6.215, 2.203], [-3.076, 8.879, 2.203], [-3.076, 3.552, 2.203], [-1.538, 6.215, 2.203], [3.076, 3.552, 2.203], [0.0, 3.552, 2.203], [0.0, 1.776, 2.826], [-6.152, 7.103, 2.826], [-4.614, 9.767, 2.826], [0.0, 7.103, 2.826], [-3.076, 7.103, 2.826], [1.538, 4.44, 2.826], [-1.538, 4.44, 2.826], [0.0, 1.776, 4.728], [-6.151, 7.104, 4.723], [-4.616, 9.766, 4.723], [0.001, 7.1, 4.723], [-3.073, 7.104, 4.718], [1.536, 4.44, 4.728], [-1.539, 4.436, 4.726], [1.537, 0.885, 5.356], [-4.607, 6.215, 5.341], [-3.077, 8.879, 5.344], [-3.08, 3.555, 5.362], [-1.54, 6.212, 5.35], [3.074, 3.551, 5.345], [0.0, 3.555, 5.36], [-4.596, 6.22, 7.225], [-3.078, 8.884, 7.233], [-1.534, 6.215, 7.239], [3.069, 3.543, 7.235], [-0.001, 3.548, 7.26], [-6.158, 8.868, 7.256], [-3.079, 3.553, 7.263], [-1.52, 8.0, 7.811], [-1.544, 2.655, 7.851], [4.595, 2.654, 7.866], [1.542, 2.652, 7.86], [-4.601, 7.978, 7.859], [-0.011, 5.338, 7.889], [-3.073, 5.343, 7.894], [-1.527, 7.997, 9.676], [-1.547, 2.624, 9.748], [-4.652, 8.007, 9.756], [1.561, 2.627, 9.767], [4.561, 2.697, 9.79], [-0.035, 5.358, 9.808], [-3.068, 5.351, 9.816], [-0.019, 3.555, 10.284], [-3.057, 3.56, 10.338], [-6.178, 8.826, 10.346], [-3.051, 8.841, 10.339], [3.046, 3.566, 10.448], [-1.558, 6.307, 10.463], [-4.653, 6.213, 10.48], [-6.388, 6.951, 11.899], [-3.092, 7.25, 11.903], [-0.712, 7.588, 12.268], [0.407, 3.149, 12.344], [-3.006, 3.484, 12.561], [3.016, 3.763, 12.665], [-4.62, 9.154, 12.888], [-1.099, 5.67, 14.132], [0.534, 0.334, 14.196], [-2.512, 8.246, 14.504], [-1.018, 2.933, 14.61], [-4.389, 6.216, 14.532], [1.742, 3.572, 15.125], [-4.615, 9.222, 16.279], [-3.137, 3.99, 16.2], [-0.366, 4.595, 16.719], [-6.544, 7.23, 16.673], [-0.354, 1.737, 17.11], [-1.874, 7.058, 17.0], [1.762, 3.797, 18.449], [-4.426, 6.407, 18.329], [0.232, 6.255, 18.8], [-5.934, 8.868, 18.811], [-1.654, 4.262, 19.245], [-3.168, 9.445, 19.209]]}}, {"contact_face": "(112)", "contact_strains_percent": [-0.7, -1.7], "area_angstrom2": 49.2, "formula": "C54Sb18Si54V12", "electron_barrier_eV": 2.1, "hole_barrier_eV": 1.04, "interface_energy_J_per_m2": 1.87, "rough_electron_barrier_at_the_opposite_face_eV": 1.22, "k_mesh": [6, 4, 1], "largest_force_eV_per_angstrom": 0.093, "relaxation_settled": true, "thickest_mixed_layer_angstrom": 0.0, "contact_atoms": 30, "contact_atoms_over_3.6_angstrom_from_the_semiconductors": 18, "structure_from_the_learned_potential": {"lattice_angstrom": [[4.614, 2.664, 0.0], [-4.614, 7.991, 0.0], [1.006, 0.508, 35.015]], "species": ["Sb", "Sb", "V", "V", "Sb", "Sb", "V", "V", "Sb", "Sb", "V", "Si", "Si", "Si", "Si", "Si", "Si", "C", "C", "C", "C", "C", "C", "Si", "Si", "Si", "Si", "Si", "Si", "C", "C", "C", "C", "C", "C", "Si", "Si", "Si", "Si", "Si", "Si", "C", "C", "C", "C", "C", "C", "Si", "Si", "Si", "Si", "Si", "Si", "C", "C", "C", "C", "C", "C", "Si", "Si", "Si", "Si", "Si", "Si", "C", "C", "C", "C", "C", "C", "Si", "Si", "Si", "Si", "Si", "Si", "C", "C", "C", "C", "C", "C", "Si", "Si", "Si", "Si", "Si", "Si", "C", "C", "C", "C", "C", "C", "Si", "Si", "Si", "Si", "Si", "Si", "C", "C", "C", "C", "C", "C", "Si", "Si", "Si", "Si", "Si", "Si", "C", "C", "C", "C", "C", "C", "V", "Sb", "Sb", "V", "V", "Sb", "Sb", "Sb", "Sb", "V", "V", "Sb", "Sb", "Sb", "V", "Sb", "V", "Sb", "Sb"], "cartesian_positions_angstrom": [[-0.999, 4.927, -15.24], [-2.418, 7.383, -15.226], [1.762, 5.48, -15.295], [-0.562, 9.501, -15.283], [1.672, 2.782, -14.486], [0.66, 7.529, -13.192], [0.473, 4.799, -13.031], [-1.796, 8.738, -13.015], [0.118, 0.172, -12.815], [-1.37, 2.742, -12.818], [-1.616, 6.186, -12.286], [-1.553, 8.054, -10.48], [0.043, 5.29, -10.483], [1.552, 2.663, -10.442], [1.527, 7.987, -10.381], [-0.006, 10.655, -10.274], [3.07, 5.328, -10.276], [-1.516, 6.232, -9.87], [-0.004, 8.873, -9.759], [1.528, 6.219, -9.757], [1.533, 0.902, -9.741], [0.013, 3.542, -9.752], [3.059, 3.546, -9.726], [-1.533, 6.22, -7.931], [-0.001, 8.876, -7.867], [1.532, 6.22, -7.867], [-3.073, 8.888, -7.856], [0.01, 3.552, -7.863], [3.071, 3.551, -7.837], [-3.066, 7.099, -7.274], [-1.537, 4.452, -7.276], [-0.01, 7.1, -7.267], [0.0, 1.779, -7.239], [-1.534, 9.766, -7.24], [1.538, 4.446, -7.241], [-1.536, 9.767, -5.344], [0.001, 1.779, -5.344], [-0.005, 7.103, -5.36], [-3.071, 7.101, -5.362], [1.537, 4.445, -5.345], [-1.539, 4.448, -5.364], [0.003, 8.878, -4.727], [1.539, 0.885, -4.724], [1.537, 6.222, -4.728], [-1.538, 6.217, -4.725], [3.075, 3.553, -4.719], [-0.004, 3.557, -4.723], [0.0, 8.879, -2.832], [1.538, 0.888, -2.832], [1.538, 6.215, -2.832], [-1.538, 6.215, -2.832], [3.076, 3.552, -2.832], [0.0, 3.552, -2.832], [-3.076, 5.327, -2.209], [-1.538, 7.991, -2.209], [-1.538, 2.664, -2.209], [0.0, 5.327, -2.209], [0.0, 0.0, -2.209], [1.538, 2.664, -2.209], [-3.076, 5.327, -0.315], [-1.538, 7.991, -0.315], [-1.538, 2.664, -0.315], [0.0, 5.327, -0.315], [0.0, 0.0, -0.315], [1.538, 2.664, -0.315], [0.0, 8.879, 0.315], [1.538, 0.888, 0.315], [1.538, 6.215, 0.315], [-1.538, 6.215, 0.315], [3.076, 3.552, 0.315], [0.0, 3.552, 0.315], [0.0, 8.879, 2.203], [1.538, 0.888, 2.203], [1.538, 6.215, 2.203], [-1.538, 6.215, 2.203], [3.076, 3.552, 2.203], [0.0, 3.552, 2.203], [-1.538, 9.767, 2.826], [0.0, 1.776, 2.826], [0.0, 7.103, 2.826], [-3.076, 7.103, 2.826], [1.538, 4.44, 2.826], [-1.538, 4.44, 2.826], [-1.541, 9.768, 4.724], [0.002, 1.776, 4.73], [-0.002, 7.102, 4.722], [-3.075, 7.103, 4.726], [1.538, 4.436, 4.724], [-1.538, 4.439, 4.726], [-0.004, 8.878, 5.346], [1.54, 0.883, 5.36], [1.535, 6.211, 5.346], [-1.536, 6.215, 5.358], [3.078, 3.552, 5.352], [-0.002, 3.555, 5.359], [1.533, 6.2, 7.234], [-0.014, 8.879, 7.234], [3.079, 3.551, 7.249], [-1.529, 6.218, 7.256], [-0.002, 3.556, 7.26], [-3.072, 8.871, 7.26], [1.524, 7.98, 7.819], [1.54, 2.662, 7.84], [3.065, 5.331, 7.866], [-0.0, 10.64, 7.869], [-1.524, 7.984, 7.892], [0.004, 5.338, 7.893], [1.528, 7.982, 9.683], [1.597, 2.695, 9.741], [3.075, 5.319, 9.789], [4.605, 2.664, 9.794], [-1.51, 7.956, 9.824], [-0.012, 5.364, 9.827], [1.563, 0.905, 10.272], [0.031, 3.559, 10.273], [3.088, 3.561, 10.374], [-1.605, 6.172, 10.393], [0.049, 8.866, 10.501], [1.558, 6.258, 10.502], [-2.895, 5.416, 12.114], [-0.086, 3.406, 12.446], [1.401, 0.839, 12.448], [1.838, 5.529, 12.557], [-0.41, 9.429, 12.568], [-0.613, 6.722, 13.099], [3.005, 3.478, 14.085], [-2.124, 4.194, 14.805], [-3.556, 6.668, 14.814], [0.636, 4.766, 14.953], [-1.682, 8.776, 14.969], [0.519, 2.046, 15.628], [-0.512, 6.774, 16.539], [2.136, 4.641, 17.316], [-2.909, 8.054, 17.314], [3.58, 2.141, 17.327], [-0.605, 4.059, 17.313], [-3.017, 5.33, 18.142], [0.572, 2.072, 18.986]]}, "structure_relaxed_in_r2scan": {"lattice_angstrom": [[4.614, 2.664, 0.0], [-4.614, 7.991, 0.0], [1.061, 0.559, 34.991]], "species": ["Sb", "Sb", "V", "V", "Sb", "Sb", "V", "V", "Sb", "Sb", "V", "Si", "Si", "Si", "Si", "Si", "Si", "C", "C", "C", "C", "C", "C", "Si", "Si", "Si", "Si", "Si", "Si", "C", "C", "C", "C", "C", "C", "Si", "Si", "Si", "Si", "Si", "Si", "C", "C", "C", "C", "C", "C", "Si", "Si", "Si", "Si", "Si", "Si", "C", "C", "C", "C", "C", "C", "Si", "Si", "Si", "Si", "Si", "Si", "C", "C", "C", "C", "C", "C", "Si", "Si", "Si", "Si", "Si", "Si", "C", "C", "C", "C", "C", "C", "Si", "Si", "Si", "Si", "Si", "Si", "C", "C", "C", "C", "C", "C", "Si", "Si", "Si", "Si", "Si", "Si", "C", "C", "C", "C", "C", "C", "Si", "Si", "Si", "Si", "Si", "Si", "C", "C", "C", "C", "C", "C", "V", "Sb", "Sb", "V", "V", "Sb", "Sb", "Sb", "Sb", "V", "V", "Sb", "Sb", "Sb", "V", "Sb", "V", "Sb", "Sb"], "cartesian_positions_angstrom": [[-0.996, 4.922, -15.253], [-2.412, 7.373, -15.245], [1.747, 5.465, -15.317], [-0.57, 9.48, -15.311], [1.66, 2.762, -14.521], [0.67, 7.521, -13.273], [0.456, 4.771, -13.052], [-1.818, 8.711, -13.044], [0.1, 0.153, -12.812], [-1.384, 2.716, -12.816], [-1.618, 6.186, -12.257], [-1.557, 8.077, -10.493], [0.057, 5.282, -10.495], [1.56, 2.671, -10.451], [1.519, 7.987, -10.382], [0.0, 10.672, -10.274], [3.084, 5.326, -10.277], [-1.518, 6.234, -9.884], [-0.003, 8.884, -9.757], [1.535, 6.22, -9.757], [1.535, 0.908, -9.729], [0.016, 3.544, -9.742], [3.068, 3.552, -9.717], [-1.533, 6.222, -7.932], [-0.001, 8.878, -7.867], [1.533, 6.221, -7.868], [-3.073, 8.89, -7.854], [0.01, 3.552, -7.861], [3.071, 3.552, -7.835], [-3.065, 7.099, -7.269], [-1.537, 4.455, -7.273], [-0.008, 7.102, -7.265], [0.001, 1.78, -7.229], [-1.533, 9.767, -7.233], [1.537, 4.448, -7.235], [-1.535, 9.766, -5.344], [0.002, 1.779, -5.342], [-0.005, 7.102, -5.359], [-3.068, 7.101, -5.361], [1.537, 4.445, -5.344], [-1.537, 4.449, -5.363], [0.005, 8.878, -4.729], [1.54, 0.886, -4.723], [1.539, 6.223, -4.73], [-1.536, 6.217, -4.726], [3.075, 3.553, -4.72], [-0.002, 3.557, -4.723], [0.0, 8.879, -2.832], [1.538, 0.888, -2.832], [1.538, 6.215, -2.832], [-1.538, 6.215, -2.832], [3.076, 3.552, -2.832], [0.0, 3.552, -2.832], [-3.076, 5.327, -2.209], [-1.538, 7.991, -2.209], [-1.538, 2.664, -2.209], [0.0, 5.327, -2.209], [0.0, 0.0, -2.209], [1.538, 2.664, -2.209], [-3.076, 5.327, -0.315], [-1.538, 7.991, -0.315], [-1.538, 2.664, -0.315], [0.0, 5.327, -0.315], [0.0, 0.0, -0.315], [1.538, 2.664, -0.315], [0.0, 8.879, 0.315], [1.538, 0.888, 0.315], [1.538, 6.215, 0.315], [-1.538, 6.215, 0.315], [3.076, 3.552, 0.315], [0.0, 3.552, 0.315], [0.0, 8.879, 2.203], [1.538, 0.888, 2.203], [1.538, 6.215, 2.203], [-1.538, 6.215, 2.203], [3.076, 3.552, 2.203], [0.0, 3.552, 2.203], [-1.538, 9.767, 2.826], [0.0, 1.776, 2.826], [0.0, 7.103, 2.826], [-3.076, 7.103, 2.826], [1.538, 4.44, 2.826], [-1.538, 4.44, 2.826], [-1.538, 9.768, 4.724], [0.005, 1.776, 4.73], [0.001, 7.101, 4.722], [-3.074, 7.103, 4.726], [1.54, 4.436, 4.724], [-1.535, 4.438, 4.726], [-0.002, 8.877, 5.345], [1.544, 0.884, 5.359], [1.538, 6.211, 5.345], [-1.535, 6.215, 5.356], [3.081, 3.553, 5.352], [0.001, 3.554, 5.359], [1.538, 6.202, 7.232], [-0.009, 8.879, 7.233], [3.083, 3.551, 7.248], [-1.524, 6.219, 7.252], [0.002, 3.556, 7.26], [-3.068, 8.873, 7.26], [1.529, 7.982, 7.822], [1.546, 2.664, 7.847], [3.072, 5.332, 7.867], [0.006, 10.642, 7.869], [-1.521, 7.985, 7.89], [0.008, 5.338, 7.89], [1.541, 7.987, 9.678], [1.605, 2.696, 9.745], [3.08, 5.312, 9.787], [4.608, 2.665, 9.79], [-1.504, 7.955, 9.819], [-0.007, 5.364, 9.82], [1.568, 0.906, 10.281], [0.037, 3.557, 10.281], [3.094, 3.557, 10.388], [-1.596, 6.173, 10.386], [0.049, 8.867, 10.499], [1.56, 6.252, 10.499], [-2.924, 5.399, 12.096], [-0.106, 3.381, 12.433], [1.353, 0.856, 12.433], [1.833, 5.554, 12.542], [-0.411, 9.438, 12.548], [-0.643, 6.712, 13.112], [2.971, 3.47, 14.09], [-2.158, 4.185, 14.822], [-3.585, 6.662, 14.824], [0.593, 4.754, 14.925], [-1.716, 8.758, 14.925], [0.486, 2.032, 15.616], [-0.488, 6.797, 16.486], [2.137, 4.647, 17.3], [-2.914, 8.072, 17.293], [3.576, 2.149, 17.304], [-0.594, 4.056, 17.288], [-3.014, 5.337, 18.135], [0.605, 2.099, 18.95]]}}, {"contact_face": "(110)", "contact_strains_percent": [-0.7, -4.5], "area_angstrom2": 24.6, "formula": "C24Sb11Si27V8", "electron_barrier_eV": 1.13, "hole_barrier_eV": 2.0, "interface_energy_J_per_m2": 1.82, "rough_electron_barrier_at_the_opposite_face_eV": 1.9, "k_mesh": [6, 6, 1], "largest_force_eV_per_angstrom": 0.262, "relaxation_settled": true, "thickest_mixed_layer_angstrom": 0.0, "contact_atoms": 19, "contact_atoms_over_3.6_angstrom_from_the_semiconductors": 12, "structure_from_the_learned_potential": {"lattice_angstrom": [[4.614, 2.664, 0.0], [-4.614, 2.664, 0.0], [-1.2, -2.054, 37.216]], "species": ["Sb", "V", "Sb", "Sb", "Si", "Si", "Si", "C", "C", "C", "Si", "Si", "Si", "C", "C", "C", "Si", "Si", "Si", "C", "C", "C", "Si", "Si", "Si", "C", "C", "C", "Si", "Si", "Si", "C", "C", "C", "Si", "Si", "Si", "C", "C", "C", "Si", "Si", "Si", "C", "C", "C", "Si", "Si", "Si", "C", "C", "C", "Si", "Si", "Si", "V", "V", "V", "Sb", "Sb", "Sb", "Sb", "V", "V", "Sb", "Sb", "Sb", "Sb", "V", "V"], "cartesian_positions_angstrom": [[-0.352, 1.173, -15.368], [0.086, 5.11, -13.247], [1.611, 2.767, -12.907], [-1.683, 2.865, -12.953], [-4.609, 2.665, -10.554], [1.535, 2.67, -10.334], [-1.541, 2.676, -10.32], [-3.094, 3.552, -9.762], [3.092, 3.552, -9.777], [-0.002, 3.572, -9.762], [-3.082, 3.555, -7.872], [3.083, 3.556, -7.88], [-0.002, 3.567, -7.875], [-0.002, 1.788, -7.251], [-3.071, 1.78, -7.253], [-1.543, 4.446, -7.251], [-0.001, 1.782, -5.353], [1.538, 4.443, -5.355], [-1.539, 4.444, -5.356], [1.538, 0.892, -4.723], [-1.539, 0.891, -4.722], [-0.001, 3.557, -4.722], [1.538, 0.888, -2.832], [-1.538, 0.888, -2.832], [0.0, 3.552, -2.832], [-1.538, 2.664, -2.209], [0.0, 0.0, -2.209], [1.538, 2.664, -2.209], [-1.538, 2.664, -0.315], [0.0, 0.0, -0.315], [1.538, 2.664, -0.315], [1.538, 0.888, 0.315], [-1.538, 0.888, 0.315], [0.0, 3.552, 0.315], [1.538, 0.888, 2.203], [-1.538, 0.888, 2.203], [0.0, 3.552, 2.203], [0.0, 1.776, 2.826], [1.538, 4.44, 2.826], [-1.538, 4.44, 2.826], [-0.001, 1.775, 4.718], [1.537, 4.437, 4.718], [-1.539, 4.438, 4.722], [1.534, 0.884, 5.356], [-1.538, 0.889, 5.355], [0.002, 3.548, 5.356], [0.005, 3.546, 7.242], [-1.538, 0.892, 7.24], [1.53, 0.881, 7.242], [1.544, 2.657, 7.861], [-1.539, 2.668, 7.862], [4.606, 2.657, 7.865], [1.848, 2.491, 9.725], [-1.531, 3.014, 9.726], [4.309, 2.489, 9.73], [-1.556, 1.612, 11.592], [0.625, 3.163, 11.596], [-3.71, 3.176, 11.608], [-1.535, 4.432, 12.51], [0.006, 1.752, 13.912], [-3.082, 1.778, 13.914], [-1.537, 4.432, 15.435], [-1.54, 1.764, 16.24], [0.765, 3.097, 16.237], [-3.841, 3.099, 17.231], [2.35, 3.028, 18.624], [-0.813, 3.166, 18.616], [-3.834, 3.08, 20.357], [0.72, 3.078, 20.889], [-1.51, 1.79, 20.93]]}, "structure_relaxed_in_r2scan": {"lattice_angstrom": [[4.614, 2.664, 0.0], [-4.614, 2.664, 0.0], [-1.137, -1.857, 37.633]], "species": ["Sb", "V", "Sb", "Sb", "Si", "Si", "Si", "C", "C", "C", "Si", "Si", "Si", "C", "C", "C", "Si", "Si", "Si", "C", "C", "C", "Si", "Si", "Si", "C", "C", "C", "Si", "Si", "Si", "C", "C", "C", "Si", "Si", "Si", "C", "C", "C", "Si", "Si", "Si", "C", "C", "C", "Si", "Si", "Si", "C", "C", "C", "Si", "Si", "Si", "V", "V", "V", "Sb", "Sb", "Sb", "Sb", "V", "V", "Sb", "Sb", "Sb", "Sb", "V", "V"], "cartesian_positions_angstrom": [[-0.342, 0.876, -15.521], [0.113, 5.178, -13.155], [1.573, 2.694, -12.919], [-1.554, 2.774, -12.94], [-4.612, 2.68, -10.52], [1.536, 2.68, -10.328], [-1.538, 2.688, -10.328], [-3.086, 3.564, -9.752], [3.085, 3.566, -9.766], [0.001, 3.579, -9.752], [-3.084, 3.558, -7.868], [3.082, 3.56, -7.873], [-0.001, 3.569, -7.868], [-0.001, 1.788, -7.24], [-3.073, 1.784, -7.241], [-1.541, 4.449, -7.242], [-0.001, 1.781, -5.351], [1.539, 4.445, -5.351], [-1.538, 4.445, -5.352], [1.538, 0.893, -4.716], [-1.538, 0.892, -4.716], [0.0, 3.556, -4.717], [1.538, 0.888, -2.832], [-1.538, 0.888, -2.832], [0.0, 3.552, -2.832], [-1.538, 2.664, -2.209], [0.0, 0.0, -2.209], [1.538, 2.664, -2.209], [-1.538, 2.664, -0.315], [0.0, 0.0, -0.315], [1.538, 2.664, -0.315], [1.538, 0.888, 0.315], [-1.538, 0.888, 0.315], [0.0, 3.552, 0.315], [1.538, 0.888, 2.203], [-1.538, 0.888, 2.203], [0.0, 3.552, 2.203], [0.0, 1.776, 2.826], [1.538, 4.44, 2.826], [-1.538, 4.44, 2.826], [-0.003, 1.773, 4.715], [1.534, 4.437, 4.715], [-1.541, 4.437, 4.722], [1.53, 0.883, 5.351], [-1.543, 0.891, 5.351], [0.0, 3.546, 5.352], [-0.002, 3.543, 7.239], [-1.546, 0.89, 7.238], [1.525, 0.88, 7.236], [1.538, 2.654, 7.861], [-1.546, 2.667, 7.858], [4.598, 2.654, 7.852], [1.829, 2.474, 9.728], [-1.561, 3.001, 9.725], [4.309, 2.491, 9.716], [-1.514, 1.658, 11.621], [0.704, 3.154, 11.642], [-3.698, 3.171, 11.579], [-1.504, 4.436, 12.518], [0.054, 1.728, 13.96], [-3.068, 1.814, 13.957], [-1.51, 4.426, 15.439], [-1.513, 1.765, 16.262], [0.803, 3.104, 16.251], [-3.823, 3.104, 17.284], [2.376, 3.005, 18.648], [-0.802, 3.195, 18.67], [-3.83, 3.091, 20.53], [0.78, 3.091, 20.877], [-1.515, 1.768, 20.857]]}}], "notes_on_the_results": {"notes": ["the search could add or remove atoms at the chemical potentials given, as if from a reservoir, and the interface energy includes what that gained; had the two crystals been their only source, with pure elements left over, the same cells would give 1.99 J/m², or less if those elements reacted in turn"]}, "run_times": ["structure search with the learned potential PET-MAD, 4 runs (70 to 162 atoms): 378 to 697 s each on 16 vCPUs (AMD EPYC).", "r²SCAN relaxation in our DFT code, 3 runs (70 to 162 atoms): 141 to 318 s each on 16 vCPUs (AMD EPYC).", "r²SCAN single point in our DFT code (162 atoms): 1,637 s on 16 vCPUs (Intel Xeon).", "r²SCAN single point in our DFT code, 2 runs (70 to 138 atoms): 67 to 131 s each on 16 vCPUs (AMD EPYC)."]}